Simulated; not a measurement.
{"title": "The resistivity that dilute V adds to TiSi2", "method": "Plane-wave PAW DFT in our DFT code, at 570 eV with a Fermi–Dirac smearing of 0.1 eV. In a small cell of 96 sites, r²SCAN relaxed each defect from one or more shaken starts with no symmetry, and the lowest end was searched for lower electronic and magnetic states in each functional but LAK, which is run without spin, and only where r²SCAN finds no moment. A moment that gains under 0.01 eV is dropped. That form, and up to two within 0.2 eV of it, were then relaxed with their symmetry held in a large cell of 192 sites at the crystal's own lattice, which chose between them. The resistivity is that of a lone defect in the infinite metal, to all orders in the large cell's self-consistent potential (on 3×3×3 k-points), and is averaged over its equivalent sites and orientations. One at.% is one defect for each 100 of the crystal's atoms. PBEsol, RPBE and LAK take the same structure, scaled to their own volume of the crystal. It's the cold, dilute limit, with no phonons, clusters or Kondo effect, and with no spin–orbit coupling unless that is named.", "our tests": "In our r²SCAN tests on about ten symmetric defects in six good metals, a denser mesh or a smearing of 0.04 eV changed the resistivity by at most 2%, and a cell of half the size by at most 4% (or 5% for one very weak scatterer). On 28 impurities' places, about twice as many fresh starts of the same kinds found nothing lower by more than about 0.01 eV, but other kinds of start often did. The functionals' spread is no bound on the error. Where H, B, C, N, O, F, P, S, Cl or Ar stands for a host atom, it was also searched from farther off that site. That found a lower form or pair at about one site in five, as their records say. Other guests had that search only in a few roomy hosts. About 600 of the searched sites also had a wider search in VASP, which led to a still lower form or pair at about 4% of them, so some of the rest probably have one too.", "lab check": "This method passed its lab check on elemental metals. The main method differed from the measured residual resistivities of 67 solutes and vacancies, in 12 elemental metals, by 30% on average, where our limit for passing is 35%. The 6 vacancies were off by a factor of 1.6 on average (5 too high), and the 12 solutes in cobalt by a factor of 1.6 on average (11 too low). The worst was a magnetic solute, too low by a factor of 4.9 in r²SCAN, but within a quarter in three other functionals. The main method differed from 6 less certain values, among them Ru's only two, by a factor of 2.3 on average. We found no measurement for Rh, Ir or a compound.", "host": {"formula": "TiSi2", "structure": "C54", "space group": "Fddd (70)", "a, b and c in r²SCAN, Å": [4.779, 8.229, 8.523]}, "defects": [{"defect": "V on the Ti site", "the added resistivity in the dilute limit, in µΩ·cm per at.%, as a mean over directions": {"r²SCAN": 2.75, "PBEsol": 2.7, "RPBE": 2.8, "LAK": 2.74}, "the methods' range, as % of their mean": 4, "that resistivity along each axis, in r²SCAN": {"a": 2.78, "b": 2.66, "c": 2.8}, "that resistivity from the small cell, in r²SCAN": {"relaxed": 2.72, "with the host's atoms left on their sites": 2.03}, "the relaxed defect, in r²SCAN": {"nearest atoms' distances from it, Å (and those of their sites in the perfect crystal)": ["4 Si at 2.51 (2.55)", "4 Si at 2.72 (2.74)", "2 Si at 2.74 (2.78)"], "largest move of a host atom, Å": 0.04, "swelling of the crystal at a fixed number of sites, Å³, from the stress": -4.9, "Bader charge, e": 0.9, "host atoms' median Bader charges, e": {"Ti": 1.25, "Si": -0.63}}, "search": {"starts": 1}}, {"defect": "V on the Si site", "the added resistivity in the dilute limit, in µΩ·cm per at.%, as a mean over directions": {"r²SCAN": 25.6, "PBEsol": 27.2, "RPBE": 26.8, "LAK": 24.2}, "the methods' range, as % of their mean": 12, "that resistivity along each axis, in r²SCAN": {"a": 25.0, "b": 26.0, "c": 25.7}, "that resistivity from the small cell, in r²SCAN": {"relaxed": 25.5, "with the host's atoms left on their sites": 26.3}, "the relaxed defect, in r²SCAN": {"nearest atoms' distances from it, Å (and those of their sites in the perfect crystal)": ["2 Ti at 2.56 (2.49)", "2 Si at 2.57 (2.58)", "1 Ti at 2.63 (2.55)", "2 Si at 2.64 (2.68)", "1 Si at 2.75 (2.90)", "2 Ti at 2.85 (2.86)", "2 Si at 2.98 (3.05)"], "largest move of a host atom, Å": 0.15, "distance from the site's middle, Å": 0.23, "swelling of the crystal at a fixed number of sites, Å³, from the stress": 3.1, "Bader charge, e": 0.52, "host atoms' median Bader charges, e": {"Ti": 1.25, "Si": -0.63}}, "search": {"starts": 1}}], "where it sits": {"about": "Each place's energy over the lowest one's, in eV, with any host atom that it replaces returned to the crystal. Vibrations are left out, and this doesn't say how much dissolves. The energies depend on the host's chemical potentials, and are given at the two outer bounds, where one of its own point defects costs nothing. A compound that forms a second phase first can stop an eV or more short of either. A functional is left out if those defects lack it, or if in it they would form by themselves. A place that is lowest at both bounds is lowest at any composition, and otherwise these don't settle it.", "at the bound that is rich in Ti": {"on the Ti site": {"r²SCAN": 0.0, "PBEsol": 0.0, "RPBE": 0.0}, "on the Si site": {"r²SCAN": 0.07, "PBEsol": 0.1, "RPBE": 0.07}}, "at the bound that is rich in Si": {"on the Ti site": {"r²SCAN": 0.0, "PBEsol": 0.0, "RPBE": 0.0}, "on the Si site": {"r²SCAN": 5.56, "PBEsol": 5.4, "RPBE": 5.12}}, "halfway between those": {"on the Ti site": {"r²SCAN": 0.0, "PBEsol": 0.0, "RPBE": 0.0}, "on the Si site": {"r²SCAN": 2.82, "PBEsol": 2.75, "RPBE": 2.59}}}, "series": ["The resistivity of V in place of an atom in conductors for wiring", "The resistivity of foreign atoms on the Ti site of TiSi2", "The resistivity of foreign atoms on the Si site of TiSi2"], "structures, in r²SCAN": {"crystal": {"primitive vectors, Å": [[2.3894, 4.1146, 0.0], [-2.3894, 4.1146, 0.0], [2.3894, 0.0, 4.2614]], "atoms, Å": ["Ti 1.1947 6.172 2.1307", "Ti 0 4.1146 0", "Si 1.1947 0.7206 2.1307", "Si 1.1947 3.394 2.1307", "Si 0 1.3367 0", "Si 0 6.8926 0"], "supercell, in primitive vectors": [[2, 0, 2], [-4, 2, 2], [2, -4, -2]]}, "V on the Ti site": {"place in the crystal, Å": [1.195, 6.172, 2.131], "nearest atoms, from there": ["V 0 0 0", "Si 1.178 -0.717 -2.097", "Si -1.178 0.717 -2.097", "Si 1.178 0.717 2.097", "Si -1.178 -0.717 2.097", "Si 2.37 -1.326 0.007", "Si 2.37 1.326 -0.007", "Si -2.37 -1.326 -0.007", "Si -2.37 1.326 0.007", "Si 0 2.74 0", "Si 0 -2.74 0", "Ti 1.195 2.059 -2.132", "Ti -1.195 -2.059 -2.132", "Ti 1.195 -2.059 2.132", "Ti -1.195 2.059 2.132", "Si -1.189 3.387 -2.132", "Si 1.189 3.387 2.132", "Si -1.189 -3.387 2.132", "Si 1.189 -3.387 -2.132", "Si -3.58 -0.723 -2.13", "Si -3.58 0.723 2.13", "Si 3.58 0.723 -2.13", "Si 3.58 -0.723 2.13", "Si -0.001 -1.336 -4.255", "Si 0.001 1.336 -4.255", "Si 0.001 -1.336 4.255", "Si -0.001 1.336 4.255"]}, "V on the Si site": {"place in the crystal, Å": [1.195, 0.721, 2.131], "nearest atoms, from there": ["V 0 -0.226 0", "Si -1.141 0.642 -2.137", "Si 1.141 0.642 2.137", "Si 0 2.519 0", "Ti -1.22 -0.71 2.2", "Ti 1.22 -0.71 -2.2", "Ti 2.397 1.316 0.009", "Ti -2.397 1.316 -0.009", "Si 2.356 -1.423 -0.03", "Si -2.356 -1.423 0.03", "Ti 0 -2.858 0", "Si -1.149 -2.005 -2.104", "Si 1.149 -2.005 2.104", "Si -1.175 2.014 2.123", "Si 1.175 2.014 -2.123", "Ti -1.189 3.402 -2.132", "Ti 1.189 3.402 2.132", "Si -3.59 0.613 2.146", "Si 3.59 0.613 -2.146", "Ti 3.584 -0.729 2.13", "Ti -3.584 -0.729 -2.13", "Si -1.214 -3.515 2.153", "Si 1.214 -3.515 -2.153", "Ti -0.008 1.349 4.291", "Ti 0.008 1.349 -4.291", "Si 0.003 -1.434 4.288", "Si -0.003 -1.434 -4.288"]}}, "run_times": ["r²SCAN relaxation of the perfect crystal in our DFT code (6 atoms): 26 s on 8 vCPUs (AMD EPYC).", "r²SCAN relaxations from several starts, without symmetry, in our DFT code, 2 runs (96 atoms): 661 to 1,855 s each on 16 vCPUs (Intel Xeon, Intel Xeon 6975P-C).", "r²SCAN search for lower electronic states in our DFT code, 2 runs (96 atoms): 756 to 1,513 s each on 16 vCPUs (Intel Xeon 6975P-C, Intel Xeon Platinum 8375C).", "PBEsol stresses of the perfect crystal, for its volume, in our DFT code (6 atoms): 46 s on 8 vCPUs (AMD EPYC).", "PBEsol search for lower electronic states in our DFT code, 2 runs (96 atoms): 190 to 585 s each on 16 vCPUs (AMD EPYC, Intel Xeon).", "RPBE stresses of the perfect crystal, for its volume, in our DFT code (6 atoms): 32 s on 8 vCPUs (AMD EPYC).", "RPBE search for lower electronic states in our DFT code, 2 runs (96 atoms): 191 to 786 s each on 16 vCPUs (AMD EPYC, Intel Xeon).", "r²SCAN relaxation in our DFT code, 2 runs (192 atoms): 314 to 1,151 s each on 16 vCPUs (Intel Xeon, Intel Xeon 6975P-C).", "r²SCAN residual resistivity in our DFT code, 6 runs (96 to 192 atoms): 99 to 536 s each on 16 vCPUs (AMD EPYC, AMD EPYC 9R45, Intel Xeon).", "PBEsol residual resistivity in our DFT code, 2 runs (192 atoms): 512 to 669 s each on 16 vCPUs (Intel Xeon Platinum 8488C).", "RPBE residual resistivity in our DFT code, 2 runs (192 atoms): 189 to 746 s each on 16 vCPUs (AMD EPYC, AMD EPYC 9755).", "LAK stresses of the perfect crystal, for its volume, in our DFT code (6 atoms): 49 s on 8 vCPUs (AMD EPYC).", "LAK residual resistivity in our DFT code, 2 runs (192 atoms): 342 to 693 s each on 16 vCPUs (Intel Xeon).", "r²SCAN single point on the perfect supercell in our DFT code, 2 runs (96 to 192 atoms): 23 to 41 s each on 16 vCPUs (AMD EPYC).", "PBEsol single point on the perfect supercell in our DFT code (192 atoms): 27 s on 16 vCPUs (AMD EPYC).", "RPBE single point on the perfect supercell in our DFT code (192 atoms): 26 s on 16 vCPUs (AMD EPYC).", "r²SCAN stresses of the perfect crystal, for its volume, in our DFT code (6 atoms): 47 s on 8 vCPUs (AMD EPYC)."]}